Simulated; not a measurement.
{"material": "amorphous As₄₅S₅₅", "nominal_atomic_percent": {"As": 45.0, "S": 55.0}, "how_its_cells_were_made": "A learned potential (a NEP) cooled 6 melts of about 100 atoms (starting temperature 1200 K) at 0.7 K/ps, under 0.3 GPa, and another, PET-MAD, annealed them. VASP, in r²SCAN+rVV10 without spin, then relaxed each glass's atoms and volume at 0 K. The melts were cooled under a load, which was chosen to bring six trial glasses near their measured densities. So fast a quench leaves more disorder than a real glass has, and the composition may really crystallise or unmix.", "cell": "Number 4 of 6. One cell's values scatter about the glass's.", "atoms_in_the_cell": {"As": 46, "S": 56}, "structure": {"method": "A learned potential's quench, last relaxed in r²SCAN+rVV10 by our DFT code.", "cubic_cell_side_angstrom": 13.837, "positions_angstrom": {"As": [[7.53, 6.02, 10.83], [6.44, 6.49, 0.3], [4.3, 1.42, 6.39], [0.07, 6.95, 10.0], [12.69, 5.49, 1.84], [8.02, 13.22, 4.01], [8.14, 5.19, 2.31], [0.38, 2.35, 0.98], [6.4, 0.81, 9.38], [11.05, 0.87, 1.71], [0.96, 1.83, 5.18], [3.47, 0.91, 2.97], [0.07, 5.19, 7.15], [12.66, 11.37, 2.07], [10.02, 3.19, 4.7], [5.76, 1.95, 3.0], [11.03, 12.73, 11.1], [10.37, 10.49, 13.72], [3.25, 4.86, 12.91], [12.41, 7.62, 13.31], [11.2, 8.0, 7.37], [7.33, 10.53, 12.69], [4.71, 4.78, 1.14], [10.07, 12.44, 7.92], [2.83, 9.98, 11.37], [2.25, 5.77, 4.69], [5.79, 9.69, 9.18], [11.47, 9.48, 4.45], [9.87, 6.88, 10.51], [12.38, 12.5, 8.95], [2.43, 9.94, 0.03], [0.71, 10.12, 4.13], [2.3, 4.64, 8.21], [12.77, 2.58, 12.74], [3.97, 9.31, 3.82], [2.78, 12.99, 12.13], [10.35, 3.98, 8.54], [10.03, 5.68, 5.17], [10.62, 1.72, 9.64], [4.7, 8.95, 0.67], [3.78, 2.51, 10.82], [7.62, 5.34, 5.89], [6.03, 11.59, 6.03], [0.74, 1.36, 9.87], [3.85, 8.21, 7.13], [8.06, 3.8, 9.68]], "S": [[2.76, 2.64, 12.85], [11.06, 4.92, 10.43], [13.8, 9.07, 9.12], [10.84, 11.45, 3.47], [0.84, 4.56, 1.22], [0.65, 6.91, 5.8], [9.28, 7.2, 8.36], [6.19, 10.62, 0.81], [4.43, 11.61, 11.39], [11.84, 10.79, 12.0], [3.86, 10.28, 8.24], [9.75, 6.54, 3.17], [12.81, 0.83, 8.4], [3.74, 5.44, 6.37], [8.83, 12.14, 13.4], [9.89, 9.32, 6.06], [8.21, 3.15, 6.08], [13.61, 0.64, 11.87], [9.59, 0.82, 7.85], [2.65, 12.12, 0.42], [5.39, 8.67, 5.42], [5.44, 1.03, 11.41], [4.69, 4.55, 11.16], [0.55, 7.27, 12.22], [13.43, 7.63, 1.5], [2.43, 2.8, 3.73], [6.48, 13.76, 2.35], [7.0, 13.72, 5.97], [11.51, 5.55, 13.73], [6.22, 3.02, 8.63], [8.61, 2.25, 11.07], [8.89, 8.88, 13.02], [6.58, 5.48, 3.9], [2.57, 10.36, 5.31], [9.24, 11.87, 9.94], [2.95, 7.38, 3.22], [7.44, 11.05, 4.28], [7.89, 5.23, 12.87], [13.1, 10.21, 5.88], [4.5, 0.09, 8.22], [3.6, 13.63, 4.93], [12.22, 13.05, 0.68], [12.63, 2.17, 2.62], [5.83, 2.84, 0.87], [0.45, 12.25, 3.39], [7.24, 10.76, 7.77], [2.15, 2.01, 7.09], [5.59, 7.53, 8.41], [5.26, 7.76, 12.6], [1.28, 11.61, 11.11], [11.76, 9.33, 9.16], [13.37, 3.55, 5.68], [10.78, 1.96, 13.58], [2.23, 6.67, 9.48], [9.08, 3.19, 2.67], [0.4, 3.52, 9.91]]}}, "density": {"method": "The volume that VASP's r²SCAN+rVV10 gave after the learned potential's quench.", "known_error": "It was about 4% under the measured density in 32 chalcogenide glasses and films.", "g_per_cm3": 3.29}, "thermal_conductivity": {"method": "Calculated by the harmonic theory of Allen and Feldman, in r²SCAN+rVV10 without spin, by our plane-wave PAW DFT code. That relaxed the cell's atoms again at its volume, to 0.003 eV/Å, and found its force constants by perturbation theory, at 300 eV and Γ. They were interpolated to 4×4×4 wavevectors, with the long-ranged forces of the Born charges. A mode's diffusivity sums its couplings to the others by the heat flux, and we gave that sum's delta function a Gaussian's standard deviation of 0.56 meV, which is four spacings of the lower half of the modes. The modes have Bose–Einstein statistics, and the structure is frozen at every temperature. Anharmonicity, the long free paths of sound waves, any electrons' heat and a film's interfaces are left out.", "known_error": "It usually reads low, and it failed its check on changes. For about 35 chalcogenide glasses and films at room temperature, it gave a median of about 0.75 of the measured value, and 0.6 to 1.15 for eight in ten. Most bulk selenides read about 0.7, as did Ge₂Sb₂Te₅, the best-measured film, while one laboratory's films and two Te-rich glasses mostly read high. It followed the changes among bulk Ge–Ga–Se glasses, but among like tellurides it did worse than assuming none. Other temperatures are unchecked, and many such glasses soften or crystallise below 600 K.", "at_300_k_w_per_m_k": 0.172, "along_x_y_and_z_at_300_k_w_per_m_k": [0.164, 0.17, 0.18], "by_temperature_w_per_m_k": {"100 K": 0.141, "150 K": 0.156, "200 K": 0.164, "250 K": 0.169, "300 K": 0.172, "400 K": 0.175, "500 K": 0.176, "600 K": 0.177}}, "dielectric_response": {"method": "Perturbation theory in r²SCAN+rVV10 by our DFT code, on one shifted k-point, with the ions' part from the harmonic modes at Γ. One soft mode can dominate that part in a cell.", "known_error": "These weren't checked against measurements, and defect levels in a quenched cell's gap can inflate them. In 99 chalcogenide cells the electronic constant was a median 6% above that of a method in VASP, and the static one 9%.", "electronic_dielectric_constant": 6.76, "static_dielectric_constant": 12.2, "mean_born_charges_e": {"As": 1.62, "S": -1.33}}, "run_times": ["r²SCAN+rVV10 relaxation, perturbation theory with a field and Allen–Feldman sums in our DFT code (102 atoms): 735 s on 16 vCPUs (Intel Xeon)."]}